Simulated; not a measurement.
{"title": "the first reaction of F₂ near the Si–N back bond of (*N)SiF₃, on β-Si₃N₄(0001) with 6.0 NH₂ and 6.0 NH per nm² (after 2 HF)", "sort": "an etchant's first reaction at a bond", "process": "chemical etching, by neutral molecules or atoms in a vacuum, with no ions, light or solvent", "equation": "the surface + F₂(g) → 2 F (near the surface, with no covalent bond to it), with none of the surface's bonds parted, where those two aren't free atoms, but lie 2.0 Å apart as the molecule's anion", "notation": "A star marks an atom that is bound to the rest of the solid, a dot a dangling bond, and (g) one molecule or atom in the gas.", "surface": "β-Si₃N₄(0001) with 6.0 NH₂ and 6.0 NH per nm². On the reacting Si atom, F took the place of NH₂. The surface had already been through (*N)₂(*NH)SiF + HF(g) → (*N)₂SiF₂···*NH₂. Then came (*N)₂SiF₂ + HF(g) → (*N)SiF₃ + *NH. Each earlier step gave the lowest such product that a search found, whatever its barrier.", "molecules": ["F₂, fluorine"], "method": {"slab": "The slab was cut from the bulk crystal, with five atomic planes. Its lowest layers are held at the bulk's places, and their cut bonds are capped with H. Its top was annealed with the learned potential PET-MAD-S 1.6, and r²SCAN+rVV10 then chose among several forms. For this record DFT relaxed all but the 60 held atoms of the slab's 161 (Si₄₅N₆₈H₄₅F₃), in a periodic cell of 13.16 by 13.16 Å at 120° (1.50 nm²) that is 25 Å high. The cell's sides and the held atoms' places were set beforehand, with our DFT code, another plane-wave PAW code.", "dft": "Plane-wave PAW DFT in VASP 6.6.1, with a cutoff of 500 eV, the Γ point alone, Gaussian smearing of 0.01 eV and a dipole correction. Each gas is one molecule in a box, at the same cutoff. The PAW datasets are VASP's F_GW_new, H_GW, N_GW_new and Si, whose projectors are applied in real space on slabs. Structures were converged on r²SCAN+rVV10's own forces, to 0.03 eV/Å unless a doubt says otherwise, by our optimiser, in which a learned potential only chooses the next point. Each energy is then a single point from a fresh start, with its total moment held at a whole number. Where a closed shell on a slab had orbitals that polarise easily, or a narrow gap, a start with opposed moments was tried too, and a triplet if that won, if the gap was narrow or, in r²SCAN+rVV10, if one atom had filled and empty levels close together. A molecule with a small gap was tried at other total moments. Other methods began from r²SCAN+rVV10's moments, and on a slab kept an open shell's total. The lowest state is given, and that search can miss a lower one. The values in HSE06-D3(BJ), rev-vdW-DF2 and RPBE are such single points on r²SCAN+rVV10's structures, and not those methods' own minima or saddles. RPBE has no dispersion term, so can put a state that dispersion binds, as it does a large adsorbed molecule, far too high. Short launches in RPBE start each run, seed its spins, and print the charges of r²SCAN+rVV10's orbitals, which they then hold still. Their energies and forces, of which VASP can warn, aren't used. HSE06's exact exchange is on VASP's coarser grid (PRECFOCK = Fast), which by an estimate puts about 1% of such cases off by 0.02 to 0.05 eV, or over 10% of a small value.", "search": "Paths were searched with the potential PET-MAD (PET-MAD-S 1.6, learned from r²SCAN without spin), with D3(BJ) added. From 3 choices of reacting atoms it relaxed 179 poses with the bonds half made, tried to climb from 36 of them to saddles, and drove the bonds from 16 other starts, and found 16 paths, repeats included. The choices were of these sorts: end on; side on. One of the lowest paths was then tried in DFT. A lower path, or another reaction altogether, may exist. Any barrier between the gas and the path's start wasn't searched for in DFT. Beside those counts, a second search from 40 new starts, with another learned potential, offered DFT no further path. Paths that begin after some other reaction were refused.", "clusters": "A value “on a cluster” is the slab's in HSE06-D3(BJ), plus the named method's less HSE06-D3(BJ)'s on H6F5NSi3, which is cut from each structure around the reacting atoms, with H on its 6 cut bonds. A gas is its own cluster. Those runs are PySCF's, all-electron and scalar-relativistic (X2C), with density fitting and no counterpoise correction. The functionals are in x2c-TZVPPall with added diffuse functions, and the VV10 and rVV10 terms are evaluated on densities that were converged without them. CCSD(T) is on restricted Hartree–Fock orbitals in x2c-TZVPPall, with a frozen core, and without the empty natural orbitals that MP2 and HSE06 hardly fill. MP2 adds those orbitals and the step to x2c-QZVPPall with diffuse functions, without extrapolating. Whatever the cluster leaves out, such as most of a molecule's binding by dispersion, stays the hybrid's. In six steps of deposition, ωB97M-V's values on a cluster lay a mean 0.07 eV (6%) from its values on the whole slab in our DFT code, mostly binding more, and 0.19 eV (25%) for one adsorption.", "zero_point_terms": "They are harmonic, from the vibrations of 9 atoms at and around the reacting bonds, with all the others held. DFT's are from central differences of 0.03 Å, which soften the turning of an X–H, so that a free H₂'s or HF's reads up to about 200i cm⁻¹. "}, "known_errors": ["Where 17 saddles from the same search were set against experiments, mostly for small molecules on silicon and metals, r²SCAN+rVV10's energy from the gas was off by 0.38 eV on average (70% of their mean size), and too low in 16. Against seven measured activation energies of eliminations from silanes, halodisilanes and germanes in the gas, r²SCAN+rVV10 with zero-point terms was off by 0.18 eV on average (8%), and missed our mark on the changes between like reactions (0.28 eV off, or about 100% of their mean size). On those molecules ωB97M-V (7%) and CCSD(T) (5%) met our marks. The highest step of one atom's removal didn't predict the measured activation energies of eight whole etches of Si and SiO₂, and missed our mark. Three of those, all by halogens or their atoms, had a stage for which no path to a stable product was found, and the other five were off by 0.8 eV on average (about 80%). These checks, and any counts of repeated searches, are from calculations in our DFT code, another code. The quickest 26 of 28 steps that were searched afresh in both codes had the same sort of outcome, though in one a search found only a part of the path. Their r²SCAN+rVV10 barriers and other energies differed by a mean 0.018 eV (under 2%), and by at most 0.05 eV but for two reaction energies (0.13 and 0.28 eV), whose searches probably found different products. The other 2 weren't compared.", "In a random 44 steps with a whole barrier, a harder search from another seed moved that by a mean 0.04 eV (3%), and lowered no highest saddle by over 0.05 eV, but in two it found only a barrier 0.3 or 0.5 eV (5 or 48%) higher. Of eight with a partial or stray path, it lowered one by 1.05 eV (75% of those barriers' mean). Of 11 with no barrier, it gave a saddle in one. ", "Energies are electronic ones, extrapolated to no smearing, with no zero-point, thermal or entropy terms and no spin–orbit coupling. They hold for this slab and coverage, and the slab's size wasn't varied for this case.", "A surface that earlier steps prepared may not be in its lowest form. ", "Only this bond was searched, so the etchant may react more easily at another. "], "doubts": ["The crystal's own narrow channels run straight through the slab, to its held back.", "Some of these results are doubtful; see the notes after them."], "reacting_bonds": {"mechanism_searched": "A search for the cleavage of just this bond found no path from the whole etchant and surface. So this one asked only for one F–F bond's parting beside it, and the equation tells what followed.", "how_the_search_began": "side on", "bonds_to_break": ["F162–F163"], "pairs_that_the_search_drew_together": ["Si85–F162", "N94–F163"], "bonds_free_to_break_or_stay": ["Si85–N94"]}, "outcome": "No barrier was found along this path. DFT followed it downhill to the reacted state. It starts 0.41 eV below the reactants apart, with the gas's nearest atom 2.0 Å from one of the surface's.", "values": [{"quantity": "barrier from the path's start to its end", "definition": "No saddle was found, in r²SCAN+rVV10. The other methods didn't test that.", "eV": {"r²SCAN+rVV10": 0.0}}, {"quantity": "reaction energy", "definition": "The energy of the path's end less that of the reactants apart. It's negative where the step releases energy. The product is the minimum in which this path ends, and may not be the lowest.", "eV": {"r²SCAN+rVV10": -1.26, "CCSD(T) on a cluster": null, "HSE06-D3(BJ)": -0.34, "rev-vdW-DF2": -1.32, "RPBE": -1.02, "ωB97M-V on a cluster": null}, "agreement": "The slab's 3 methods with dispersion agree on the sign, and span 0.98 eV, or 78% of r²SCAN+rVV10's value. RPBE, without dispersion, has the same sign as r²SCAN+rVV10.", "zero_point_term_to_add_eV": {"r²SCAN+rVV10": 0.0}}], "notes": ["CCSD(T) on a cluster gave no energy for the path's end. A closed shell or a doublet on the cluster can't stand for the slab's spin.", "ωB97M-V on a cluster gave no energy for the path's end. A closed shell or a doublet on the cluster can't stand for the slab's spin.", "HSE06-D3(BJ)'s values, and any that build on them, are less sure for the path's end, where r²SCAN+rVV10's gap is under 0.3 eV, since exact exchange on so few k-points can open a false gap."], "states": {"about": "All of these are r²SCAN+rVV10's, unless a key names another method. An atom's number is its place in the cell, and a bonded neighbour is any atom within about 1.3 times the sum of the covalent radii, which at a saddle can be a mere contact. Energies count from the surface before the step, with any arriving gas far away. An atom's moment is that within its Voronoi cell. A slab's gap and edges are those of the whole thin slab at its k-points, surface states and underside included, so they aren't the material's own. Where a molecule has no bound empty level, its LUMO is a state of its box. The dipole is the whole cell's, and is positive where its positive end is on top. Bader's charges are from VASP's smooth valence density, in basins that critic2 found, and in tests lay up to 0.23 e from those of our DFT code (about 6% of Si's, and 10% of H's). ", "in_order": [{"state": "the surface before the step", "is": "a minimum", "lengths_Å": {"Si85–N94": 1.68}, "bonded_neighbours_Å": {"Si85": "F157 1.58, F158 1.59, F160 1.60, N94 1.68", "N94": "Si85 1.68, Si91 1.77, Si88 1.78"}, "bader_charges_e": {"Si85": 3.22, "N94": -2.3}, "gap_eV": {"r²SCAN+rVV10": 3.97, "HSE06-D3(BJ)": 4.48}, "band_edges_from_the_vacuum_eV": {"r²SCAN+rVV10": {"highest_filled": -4.72, "lowest_empty": -0.74}, "HSE06-D3(BJ)": {"highest_filled": -5.32, "lowest_empty": -0.84}}, "dipole_e_Å": 0.37}, {"state": "the arriving gas", "is": "a molecule of F₂", "lengths_Å": {"F162–F163": 1.4}, "bonded_neighbours_Å": {"F162": "F163 1.40", "F163": "F162 1.40"}, "bader_charges_e": {"F162": 0.0, "F163": 0.0}, "homo_lumo_gap_eV": {"r²SCAN+rVV10": 4.66, "HSE06-D3(BJ)": 7.13}}, {"state": "the path's start", "is": "no minimum, but the point from which DFT's free relaxation began, as the potential's search placed it", "energy_eV": -0.41, "lengths_Å": {"F162–F163": 1.71, "Si85–F162": 5.78, "N94–F163": 6.62, "Si85–N94": 1.69}}, {"state": "the path's end", "is": "a minimum", "energy_eV": -1.26, "lengths_Å": {"F162–F163": 1.97, "Si85–F162": 7.22, "N94–F163": 6.49, "Si85–N94": 1.69}, "bonded_neighbours_Å": {"Si85": "F157 1.58, F158 1.58, F160 1.59, N94 1.69", "N94": "Si85 1.69, Si91 1.77, Si88 1.78", "F162": "none", "F163": "none"}, "bader_charges_e": {"Si85": 3.23, "N94": -2.3, "F162": -0.46, "F163": -0.44, "sum over the atoms from the gas": -0.91}, "moments_muB": {"cell": 2.0, "F163": 0.51, "F162": 0.49}, "gap_eV": {"r²SCAN+rVV10": 0.08, "HSE06-D3(BJ)": 0.24}, "dipole_e_Å": -0.98}]}, "structures": {"about": "Positions in Å of the reacting groups and the atoms that hold them, with the vacuum along +z. The minima and saddles are r²SCAN+rVV10's. The slab is periodic in its plane, so two bonded atoms may be printed a cell apart.", "the path's start": "Si85 2.06 3.21 15.10; Si88 3.98 4.06 13.10; Si91 1.15 5.20 13.10; N94 2.27 3.92 13.58; F157 0.72 2.44 15.43; F158 3.19 2.12 15.36; F160 2.22 4.26 16.28; F162 1.27 -1.82 17.84; F163 2.61 -1.86 16.78", "the path's end": "Si85 2.08 3.19 15.10; Si88 3.99 4.06 13.11; Si91 1.15 5.20 13.11; N94 2.28 3.92 13.58; F157 0.75 2.41 15.42; F158 3.21 2.10 15.35; F160 2.22 4.24 16.28; F162 1.81 -3.94 16.22; F163 2.37 -2.05 16.12"}, "notes_on_the_results": {"doubts": ["The total spin changes between the path's start and the path's end. The crossing between the spin states wasn't calculated, and may lie higher or slow the step.", "In the path's end the gas has no covalent bond to the surface, but has taken 0.9 of an electron from it by Bader's charges, and the gap is only 0.08 eV. Semilocal DFT favours such a transfer, so that state is probably too low."]}, "run_times": ["search for the lowest product with the learned potential PET-MAD and D3(BJ), 4 runs (159 to 163 atoms): 529 to 945 s each on 16 vCPUs (AMD EPYC).", "relaxations with the learned potential PET-MAD and D3(BJ) (161 atoms): 590 s on 8 vCPUs (Intel Xeon).", "search for the step's paths with the learned potential PET-MAD and D3(BJ), 2 runs (163 atoms): 5,171 to 20,304 s each on 16 vCPUs (AMD EPYC, Intel Xeon).", "starts for a second search with the learned potential PET-MAD and D3(BJ), 2 runs (163 atoms): 444 to 457 s each on 8 vCPUs (AMD EPYC, Intel Xeon).", "searches for saddles and their ends with a learned potential, and not DFT, 2 runs (163 atoms): 296 to 310 s each on one shared H100.", "first guesses at the step's saddles with the learned potential PET-MAD and D3(BJ) (163 atoms): 351 s on 16 vCPUs (Intel Xeon).", "relaxations with a learned potential, and not DFT (158 atoms): 15 s on one shared H100.", "checks of the proposed structures with the learned potential PET-MAD and D3(BJ) (163 atoms): 61 s on 8 vCPUs (Intel Xeon).", "single points of a molecule or a capped cluster in HSE06-D3(BJ), ωB97M-V, r²SCAN+rVV10, in a triple-zeta basis, in PySCF, 3 runs (2 to 15 atoms): 13 to 105 s each on 8 vCPUs (AMD EPYC, Intel Xeon).", "CCSD(T) of a molecule or a capped cluster in a triple-zeta basis, with MP2 in a quadruple-zeta one, in PySCF, 2 runs (13 to 15 atoms): 167 to 1,019 s each on 16 vCPUs (AMD EPYC, Intel Xeon).", "CCSD(T) of a molecule or a capped cluster in a triple-zeta basis, with MP2 in a quadruple-zeta one, in PySCF (2 atoms): 7 s on 8 vCPUs (AMD EPYC).", "search for open lines to the bond with the learned potential PET-MAD and D3(BJ) (163 atoms): 716 s on 16 vCPUs (Intel Xeon)."]}